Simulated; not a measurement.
{"formula": "AlVO4", "space_group": "C222_1", "property": "Seebeck coefficient against doping and temperature", "of": {"carriers": "holes"}, "method": {"name": "Boltzmann equation at a constant relaxation time, on r²SCAN's bands with spin–orbit coupling", "program": "The DFT code and BoltzTraP2 26.3.1", "known_error": "In our only tests with gaps over 1 eV in r²SCAN, on three oxides and TiCoSb, whose gaps reach 2.2 eV, it fell short of all 14 measured coefficients, typically by a third."}, "notes": ["BoltzTraP2 interpolated the bands from 191 k-points that symmetry leaves distinct, and misses further points near the edges by about 4 meV.", "Each mass is that of one parabolic band with as many holes and the same conductivity or Seebeck coefficient.", "The values without an axis are for grains of all orientations side by side.", "While one sign of carrier conducts, the coefficient depends on how the relaxation time changes with energy, and not on its length. The second set of values has scattering in proportion to the density of states, which in doped crystals missed measurements by more, nearly always falling short, and sometimes had the wrong sign.", "Doping only moves the Fermi level in the static crystal's bands, which is crude at 10²¹ per cm³. Phonon drag and polarons are left out, and whether the crystal can be so doped or so heated isn't calculated.", "The remaining notes are on the crystal's structure and ground state.", "In our tests on thirteen oxides of pentavalent V, the gap in r²SCAN was from 13% narrower than the measured one to 30% wider, and more often wider."], "caution": "Some of these results are doubtful; see the notes after them.", "values": {"net_doping_per_cm3": [1e+18, 1e+19, 1e+20, 1e+21], "seebeck_coefficient_microvolt_per_K": {"300 K": [771, 572, 374, 177], "600 K": [823, 624, 426, 227], "900 K": [847, 649, 450, 250]}, "seebeck_coefficient_with_scattering_by_density_of_states_microvolt_per_K": {"300 K": [761, 562, 365, 172], "600 K": [820, 622, 423, 225], "900 K": [845, 646, 448, 248]}, "seebeck_coefficient_by_axis_microvolt_per_K": {"a": {"300 K": [771, 572, 374, 177], "600 K": [824, 626, 428, 229], "900 K": [850, 652, 453, 254]}, "b": {"300 K": [770, 572, 373, 176], "600 K": [824, 625, 427, 228], "900 K": [849, 651, 452, 253]}, "c": {"300 K": [771, 572, 374, 177], "600 K": [820, 622, 424, 224], "900 K": [842, 644, 445, 245]}}, "conductivity_over_relaxation_time_1e18_per_ohm_m_s": {"300 K": [0.013, 0.13, 1.3, 12], "600 K": [0.012, 0.12, 1.2, 11], "900 K": [0.011, 0.11, 1.1, 10]}, "conductivity_over_relaxation_time_by_axis_1e18_per_ohm_m_s": {"a": {"300 K": [0.012, 0.12, 1.2, 12], "600 K": [0.011, 0.11, 1.1, 11], "900 K": [0.01, 0.1, 1.0, 10]}, "b": {"300 K": [0.013, 0.13, 1.3, 13], "600 K": [0.012, 0.12, 1.2, 11], "900 K": [0.011, 0.11, 1.1, 10]}, "c": {"300 K": [0.013, 0.13, 1.3, 13], "600 K": [0.012, 0.12, 1.2, 12], "900 K": [0.011, 0.11, 1.1, 10]}}, "fermi_level_below_the_valence_band_top_eV": {"300 K": [-0.17, -0.11, -0.05, 0.02], "600 K": [-0.39, -0.27, -0.15, -0.02], "900 K": [-0.62, -0.45, -0.27, -0.08]}, "conductivity_mass_in_electron_masses": {"300 K": [2.2, 2.2, 2.2, 2.3], "600 K": [2.4, 2.4, 2.4, 2.5], "900 K": [2.7, 2.7, 2.7, 2.7]}, "seebeck_mass_in_electron_masses": {"300 K": [8.6, 8.5, 8.5, 7.8], "600 K": [6.4, 6.4, 6.4, 6.0], "900 K": [5.2, 5.2, 5.1, 4.9]}, "highest_power_factor_over_relaxation_time_1e10_W_per_m_K2_s": {"300 K": 39, "600 K": 59, "900 K": 64}, "doping_at_that_power_factor_per_cm3": {"300 K": 1e+21, "600 K": 1e+21, "900 K": 1e+21}, "seebeck_coefficient_at_that_power_factor_microvolt_per_K": {"300 K": 177, "600 K": 227, "900 K": 250}, "gap_of_these_bands_eV": 3.76}, "structure": {"cell": {"a": 7.933, "b": 7.932, "c": 7.922}, "sites": [["Al", "4a", 0.2389, 0, 0], ["V", "4b", 0, 0.2611, 0.25], ["O", "8c", 0.1115, 0.1377, 0.1153], ["O", "8c", 0.1344, 0.3848, 0.3618]], "relaxed_in": "r²SCAN", "starting_structure": "a calculated one from the Alexandria database"}, "ground_state": {"method": "r²SCAN", "program": "dft", "energy_above_hull_meV_per_atom": 40, "magnetic_order": "none"}, "notes_on_the_results": {"notes": ["The bands have a gap of 3.76 eV, against a gap of 3.77 eV without spin–orbit coupling.", "Within 0.3 eV of their top, the valence bands have maxima at Γ (one valley, shared by 2 bands), at the zone-boundary point k = (0.5, 0.5, 0.5) (2 valleys, 0.01 eV lower), at Γ (one valley, 0.03 eV lower) and at the zone-boundary point k = (0, 0, 0.5) (one valley, shared by 3 bands of one spin, 0.24 eV lower). Here k is in the reciprocal axes of the conventional cell. Valleys with a barrier of under 15 meV between them count as one. Where the coupling parts the spins, a valley that is named for a point may lie beside it.", "The highest power factor is sought among the dopings of 10¹⁷ to 10²¹ per cm³ that give the coefficient the carriers' own sign, and leave the Fermi level within 0.5 eV of the gap. At 300, 600 and 900 K it is still rising at one of those limits.", "The remaining notes are on the crystal's structure and ground state.", "The crystal lies 40 meV per atom above another structure of this formula, one from the Materials Project in space group P-1."]}, "run_times": {"this_property": ["r²SCAN+SOC single point with band energies, 3 runs (12 atoms, 32 k-points): from 13 s (bands at 26 k-points) to 46 s (bands at 161 k-points) on 16 vCPUs (AMD EPYC), summing to 78 s.", "BoltzTraP2, band interpolation and Boltzmann transport (12 atoms, 24 bands, 191 irreducible k-points): 9 s on 4 vCPUs (AMD EPYC).", "BoltzTraP2, band interpolation and search for valleys (12 atoms, 24 bands, 191 irreducible k-points): 4 s on 4 vCPUs (AMD EPYC).", "Together these used 22 vCPU-minutes."]}}